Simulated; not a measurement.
{"formula": "V2PdC", "space_group": "R-3m", "property": "Bader charges", "method": {"name": "r²SCAN, with Bader's analysis of the density", "program": "our DFT code", "known_error": "In our tests on over 100 crystals, our DFT code's and VASP's mean charges of an element differed by 0.01 e in the median, and by about 0.3 e at most, in perchlorates, where our DFT code's match a calculation with all the electrons."}, "notes": ["A Bader charge is not an oxidation state: in a salt it's usually smaller, and in an alloy it also counts how the atoms share the space.", "Our own script averages the atoms' charges, and gives any maximum of the density on a bond between two like atoms of a non-metal or metalloid to those atoms.", "Electrons between the atoms, as in an electride, count as an atom's unless the density has a maximum there."], "values": {"mean_charges_e": {"V": 1.3, "Pd": -0.81, "C": -1.8}, "mean_basin_volumes_Å3": {"V": 9.1, "Pd": 18.7, "C": 10.2}}, "structure": {"cell": {"a": 2.878, "c": 19.679}, "sites": [["V", "6c", 0, 0, 0.2226], ["Pd", "3a", 0, 0, 0], ["C", "3b", 0, 0, 0.5]], "relaxed_in": "r²SCAN", "starting_structure": "a calculated one from the Alexandria database"}, "ground_state": {"method": "r²SCAN", "program": "our DFT code", "energy_above_hull_meV_per_atom": 28, "magnetic_order": "none"}, "run_times": {"this_property": ["Our DFT code, r²SCAN single point with Bader charges (4 atoms, 5,488 k-points): 18 s on 4 vCPUs (AMD EPYC)."]}}